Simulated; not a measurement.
{"formula": "Fr2LiYI6", "space_group": "Fm-3m", "property": "relaxed structure and formation energy", "method": {"name": "r²SCAN+rVV10", "program": "our DFT code", "known_error": "On compounds with a large volume per atom in our tests, it missed measured formation enthalpies by 0.06 eV per atom and volumes by 1.7% on average."}, "notes": ["A learned potential took the relaxation's first steps, and DFT finished it. No distortion of lower symmetry was looked for, except any that an order of spins or orbitals brings, so the crystal may be unstable against one.", "The values with spin–orbit coupling rest on a further run, with no atom moved. All the others leave it out. In our tests on six compounds, our DFT code and VASP differed by 0.01 eV per atom on average in the coupling's effect on the formation energy.", "The hull is built from a list of measured and predicted phases of these elements, in the same method. Most of those were relaxed by a learned potential and then loosely by DFT, which in a few left the potential's cell as it was.", "Our list of phases has no other structure of this formula, so none was compared.", "Nearly all the compounds of Fr from which the hull is built are copies of like elements' compounds, so a missing competing phase is likelier than usual.", "Francium has no stable isotope, so this crystal is radioactive.", "The gap of a halide in r²SCAN+rVV10 is typically 25 to 35% too narrow, by our tests.", "With spin–orbit coupling a gap in r²SCAN+rVV10 is usually too narrow, so it needn't be nearer the real one than the gap without."], "values": {"formation_energy_eV_per_atom": -1.658, "energy_above_hull_meV_per_atom": 0, "band_gap_eV": 3.4, "gap_is_direct": true, "least_direct_gap_eV": 3.4, "density_g_per_cm3": 5.13, "volume_Å3_per_atom": 42.17, "magnetic_order": "none", "formation_energy_with_spin_orbit_eV_per_atom": -1.642, "band_gap_with_spin_orbit_eV": 3.18, "least_direct_gap_with_spin_orbit_eV": 3.18, "dimensions_of_bonding": 3, "is_polar": false, "nearest_neighbours_Å": {"Li–I": 2.95, "Y–I": 3.0, "Fr–I": 4.21}, "neighbours": {"Fr": "12 I at 4.21 Å [FrI₁₂ cuboctahedron]", "Li": "6 I at 2.95 Å [LiI₆ octahedron]", "Y": "6 I at 3.00 Å [YI₆ octahedron]", "I": "1 Li at 2.95 Å, 1 Y at 3.00 Å and 4 Fr at 4.21 Å"}, "lowest_mixture_of_other_formulas": [{"formula": "Fr3Y2I9", "space_group": "R-3c", "share_of_atoms": 0.467, "formation_energy_eV_per_atom": -1.717, "structure_is_by_analogy": true}, {"formula": "Fr3YI6", "space_group": "P4_2/m", "share_of_atoms": 0.333, "formation_energy_eV_per_atom": -1.74, "structure_is_by_analogy": true}, {"formula": "LiI", "space_group": "Fm-3m", "share_of_atoms": 0.2, "formation_energy_eV_per_atom": -1.365, "structure_is_from": "the Materials Project"}], "energy_above_that_mixture_meV_per_atom": -3}, "structure": {"cell": {"a": 11.903}, "sites": [["Fr", "8c", 0.25, 0.25, 0.25], ["Li", "4a", 0, 0, 0], ["Y", "4b", 0.5, 0.5, 0.5], ["I", "24e", 0.2479, 0, 0]], "relaxed_in": "r²SCAN+rVV10", "before_relaxation": {"source": "a guess, made by putting other elements into another crystal's structure, with its cell estimated from like compounds, by learned potentials and a fit to DFT's volumes", "space_group": "Fm-3m", "cell": {"a": 12.092}, "sites": [["Fr", "8c", 0.25, 0.25, 0.25], ["Li", "4a", 0, 0, 0], ["Y", "4b", 0.5, 0.5, 0.5], ["I", "24e", 0.2481, 0, 0]]}}, "notes_on_the_results": {"notes": ["Through its 6 I, Li shares corners with 6 Y. Through its 6 I, Y shares corners with 6 Li. That count leaves out Fr.", "The formation energy is relative to bcc Fr (a calculated form, as the solid has never been made), bcc Li, hcp Y (ferromagnetic in r²SCAN+rVV10, unlike the real metal; the moments lower that metal by about 40 meV per Y atom) and solid I₂.", "The relaxed crystal is itself among the listed phases, one built by analogy with a form of Cs₂LiYI₆.", "No moments survive from a start with parallel spins.", "The band gap is direct, at Γ."]}, "run_times": {"relaxation_and_ground_state": ["The learned potential PET-MAD, first guess at the structure, which DFT may not use (10 atoms): 14 s on 4 vCPUs (AMD EPYC).", "Our DFT code, r²SCAN+rVV10 single point, 2 runs (10 atoms): 29 s (16 k-points) and 38 s (3×3×3 k-mesh, spin-polarised) on 4 vCPUs.", "Our DFT code, r²SCAN+rVV10 relaxation (10 atoms, 3×3×3 k-mesh, 5 steps): 2.5 min on 4 vCPUs (Intel Xeon).", "Our DFT code, r²SCAN+rVV10 relaxation (10 atoms, 5×5×5 k-mesh, 2 steps): 19 s on 16 vCPUs (AMD EPYC).", "Our DFT code, r²SCAN+rVV10 single point with band energies, 2 runs (10 atoms, 3×3×3 k-mesh): 33 s (bands at 2 k-points) and 46 s (bands at 22 k-points) on 4 vCPUs (Intel Xeon).", "Our DFT code, r²SCAN+rVV10+SOC single point with band energies, 2 runs (10 atoms, 16 k-points): 38 s (bands at 6 k-points) and 2.6 min (with a search for the band edges over many further k-points) on 16 vCPUs.", "Together these used 77 vCPU-minutes."]}}